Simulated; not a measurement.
{"formula": "In3Ga9Sn2", "space_group": "Immm", "property": "Mössbauer parameters", "of": {"nucleus": "119Sn"}, "method": {"name": "r²SCAN", "program": "dft", "known_error": "In our tests its isomer shifts missed 27 measured ones by 0.12 mm/s on average, and its splittings were typically a quarter off, and too large for tin(II)."}, "notes": ["The parameters are for atoms at rest. Velocities are for the γ ray of 23.87 keV. The splitting has the sign of eQVzz, for the excited level's tabulated quadrupole moment Q of −132 mb (Stone, IAEA, INDC(NDS)-0833, 2021).", "The isomer shift is against CaSnO₃ or SnO₂, from the density at the nucleus by a straight line that is fitted to the measured shifts of 27 sites. How well it ranks similar crystals hasn't been tested.", "Spin–orbit coupling is left out, which can move the gradients at and beside In and Sn. In our tests it moved some heavy elements' by next to nothing, and Bi's in Bi₂Se₃ by over half.", "Where the asymmetry is near 1, the signs and Vzz's axis say little.", "The remaining notes are on the crystal's structure and ground state.", "r²SCAN puts grey tin, the reference for Sn, about 0.1 eV per atom too far below white tin, the metal (against the real difference in Mehl et al., arXiv:2010.07168). So a metal's formation energy can be about 0.1 eV too high for each Sn atom, as our fit to measured intermetallics also finds, with a wide scatter. That changes its energy above the hull only where elemental Sn is a competing phase."], "structure": {"cell": {"a": 4.171, "b": 10.519, "c": 13.88}, "sites": [["In", "2a", 0, 0, 0], ["In", "4i", 0, 0, 0.3064], ["Ga", "2d", 0.5, 0, 0.5], ["Ga", "8l", 0, 0.2809, 0.1623], ["Ga", "8l", 0, 0.3798, 0.3406], ["Sn", "4h", 0, 0.2015, 0.5]], "relaxed_in": "r²SCAN", "starting_structure": "a calculated one from the Alexandria database"}, "values": {"sites": {"Sn": {"isomer_shift_mm_per_s": 2.63, "quadrupole_splitting_mm_per_s": 0.37, "Vzz_1e21_V_per_m2": -3.9, "asymmetry": 0.92, "Vzz_axis": "along b"}}}, "ground_state": {"method": "r²SCAN", "program": "dft", "energy_above_hull_meV_per_atom": 114, "magnetic_order": "none"}, "notes_on_the_results": {"notes": ["By Löwdin's projections, Sn's valence shell holds 1.44 s and 2.25 p electrons, of which the p orbital along the axis of Vzz holds 0.79 electrons, and the two across it 0.73 each on average. These counts move charge from anions to cations, so they compare only between sites with like neighbours, and to about 0.03 electron. In our tests an imbalance of under 0.2 electron followed the gradient poorly. In a few test crystals an s electron was worth about +3.6 mm/s of shift, and a p electron −0.4."]}, "run_times": {"this_property": ["r²SCAN single point with electric field gradients, 2 runs (14 atoms): 17 s (288 k-points) and 38 s (648 k-points) on 16 vCPUs (Intel Xeon).", "r²SCAN single point (14 atoms, 288 k-points): 25 s on 16 vCPUs (Intel Xeon).", "Together these used 21 vCPU-minutes."]}}